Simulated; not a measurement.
{"formula": "Cs2U3WO12", "space_group": "C2/m", "property": "effective masses", "method": {"name": "r²SCAN+U without spin–orbit coupling or phonons, as the bare bands' conductivity masses, averaged over each edge's carriers at 300 K", "program": "The DFT code and BoltzTraP2 26.3.1"}, "notes": ["A carrier's mass is the harmonic mean over directions.", "The distance to the next band is the least at one k-point, among the states within 0.1 eV of the edge.", "The moments are held in their order, which a real crystal may have lost at 300 K. Another order, even of nearly the same energy, can halve or double a heavy mass.", "Values are capped at 50 mₑ. A heavier mass is only rough, and the interpolation's noise can make it far too light.", "These masses can depend strongly on the U, and with the same U two codes differed by a quarter in one of our tests. Real carriers in such a crystal may hop as small polarons, which are left out.", "In reality an actinide's 5f bands are much changed by spin–orbit coupling and by correlation, which are left out, so the figures for any edge that is made of them are only a rough guide.", "The remaining notes are on the crystal's structure and ground state.", "The ground state's moments on uranium are the spins alone, without the orbital moments that spin–orbit coupling brings. The real moments on uranium, and their order, may be quite different, or they may vanish.", "In our tests on UO₂, CeO₂ and CeF₃, the gap in r²SCAN+U was about 1 to 3 eV too narrow (against the measured gaps in Chen and Kaltsoyannis, J. Phys. Chem. C 126, 11426, 2022; Lukens et al., Chemical Science, 2023; and Itoh et al., Journal of Luminescence, 2009).", "With spin–orbit coupling a gap in r²SCAN+U is usually too narrow, so it needn't be nearer the real one than the gap without.", "r²SCAN+U can choose the wrong magnetic order, or give one to a crystal that really has none.", "With a U, an order of the d orbitals can distort a crystal far more than it really does."], "caution": "Some of these results are doubtful; see the notes after them.", "values": {"electron_mass_mₑ": "over 50", "electron_masses_by_direction_mₑ": {"at 18° from the normal to the ab plane": "over 50", "along b": "over 50", "at 18° from a": "over 50"}, "electron_density_of_states_mass_mₑ": 36, "effective_density_of_conduction_states_at_300_K_per_cm3": 5.3e+21, "distance_to_the_next_conduction_band_of_its_spin_eV": 0.0, "hole_mass_mₑ": "over 50", "hole_masses_by_direction_mₑ": {"at 6° from the normal to the ab plane": "over 50", "along b": "over 50", "at 6° from a": "over 50"}, "hole_density_of_states_mass_mₑ": 36, "effective_density_of_valence_states_at_300_K_per_cm3": 5.4e+21, "distance_to_the_next_valence_band_of_its_spin_eV": 0.0}, "structure": {"cell": {"a": 13.225, "b": 7.839, "c": 7.744, "beta": 123.69}, "sites": [["Cs", "4i", 0.374, 0, 0.1331], ["U", "2a", 0, 0, 0], ["U", "4f", 0.25, 0.25, 0.5], ["W", "2c", 0, 0, 0.5], ["O", "4i", 0.0547, 0, 0.7864], ["O", "4i", 0.3224, 0, 0.565], ["O", "8j", 0.1167, 0.1743, 0.5602], ["O", "8j", 0.1256, 0.1856, 0.1712]], "relaxed_in": "r²SCAN+U (U = 1 eV on uranium and 3 eV on W)", "starting_structure": "a calculated one from the Alexandria database"}, "ground_state": {"method": "r²SCAN+U", "program": "dft", "energy_above_hull_meV_per_atom": 4, "magnetic_order": "antiferromagnetic"}, "notes_on_the_results": {"notes": ["Electrons: 4300 mₑ at 18° from the normal to the ab plane, 12000 along b and 16000 at 18° from a, with a harmonic mean of 7900. Their density-of-states mass, with all bands and valleys, is 35.6 mₑ. At the edge's own wavevector, the next band of its spin lies 0.01 eV higher. Among the states within 0.1 eV of the edge, that vertical distance falls to zero.", "Holes: 3100 mₑ at 6° from the normal to the ab plane, 5500 along b and 9700 at 6° from a, with a harmonic mean of 5000. Their density-of-states mass, with all bands and valleys, is 35.8 mₑ. Two bands of one spin meet at the edge, to within 5 meV.", "The gap of these bands, 1.51 eV, is well under HSE06's, 2.91, so their edges may be other states than the real ones, or have other shapes.", "The magnetic cell is twice as large as the crystal's primitive cell. That folds the bands, so the next band can be the same one, brought from another wavevector.", "The remaining notes are on the crystal's structure and ground state.", "The crystal's relaxation began in space group R-3m with 18 atoms in the primitive cell, and didn't keep that symmetry.", "The ground state's band edges weren't searched for again with spin–orbit coupling, so its gap with that may be too wide."], "on_the_method": {"known_error": "We have no test on magnets or on bands as narrow as its electrons' and holes', whose masses depend strongly on the functional and the U, and whose real carriers often hop as small polarons."}}, "run_times": {"this_property": ["r²SCAN+U single point with band energies, 4 runs (36 atoms, 64 k-points, spin-polarised): from 2.1 min (bands at 32 k-points) to 7.5 min (bands at 320 k-points) on 16 vCPUs (Intel Xeon), summing to 19 min.", "BoltzTraP2, band interpolation and Boltzmann transport (36 atoms, 16 bands, 132 irreducible k-points): 3 s on 4 vCPUs (AMD EPYC).", "Together these used 5.1 vCPU-hours."]}}